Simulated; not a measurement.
{"material": "amorphous SiO₂/largely crystalline HfO₂ with an oxide layer of 75% Lu and 25% Al", "family": "dipole layers between amorphous silica and largely crystalline hafnia", "design": {"dopant": "Al", "codopant": "Lu", "share": 75}, "added_cations_1e14_per_cm2": {"Al": 1.81, "Lu": 5.44}, "method": "Learned potentials made this structure. NEP89 quenched the two films, and PET-MAD relaxed them, and then, with every mass set to 25 u, melted the middle of the stack at 5000 K, held it at 3200 K for 4.5 ps, cooled it to 1400 K in 9 ps and then to 100 K, and relaxed it. r²SCAN at 500 eV (PAW, Γ point, dipole correction) then relaxed it for up to 12 steps, towards 0.12 eV/Å. Atoms tagged 0 stayed where the potentials put them, and those tagged 2 moved as one body. The undoped stacks' and crystalline oxides' values were calculated beforehand in the DFT code, with the same PAW files. A threshold shift is the vacuum step of a blank, which is the same stack with a layer of HfO₂, less this stack's.", "check_against_measurements": "This method missed its check: for six elements, differences between mean shifts were 0.32 V off, where 0.25 was allowed and predicting no change gives 0.44. That supports a large change's direction, and not its size. The other quantities are unchecked. Measured with Al alone, in other stacks: +40 mV for each 10¹⁴/cm² (Suarez-Segovia et al., IEEE Electron Device Letters), and +0.12 V for 0.56 nm of its oxide (Zheng et al., IEEE Transactions on Electron Devices, 2022). No measured shift was compared for Lu.", "limits": "There is no silicon channel, gate metal or fixed charge, and the layer was put at the interface by hand. The potentials have no explicit long-range electrostatics. PET-MAD's energies favour large dipoles more than r²SCAN's do, so it probably exaggerates differences between layers. The slab's free faces can set its gap. The melt's height is fixed by an assumed volume for each oxide, which the added thickness mostly repeats.", "note": "This is one small glass. Its step scatters from glass to glass by 0.6 to 1.2 V, depending on the layer, so only the mean of many is a prediction. A state's shares are as the DFT code divides it among the atoms, and another division would give other shares.", "zero_of_the_shifts": "The blank only adds HfO₂ to HfO₂, which should shift nothing, yet its vacuum step lies 0.26 ± 0.05 V from that of the stack with no layer, for an unknown cause. So the zero of these shifts is unsure by about that much, and those from the blank were mostly more negative than the measured ones. This layer's mean shift is negative from the blank and positive from the stack with no layer, so the calculation doesn't show which way it moves a threshold.", "threshold_shift_of_all_cells_V": {"mean": -0.116, "standard_error": 0.075, "cells": 128, "mean_from_the_stack_with_no_layer": 0.149}, "r2SCAN": {"vacuum_step_hafnia_less_silica_eV": -1.38, "slab_gap_eV": 3.749, "highest_filled_state_shares": {"O": 0.85, "Si": 0.04, "Hf": 0.0, "Lu": 0.11, "Al": 0.0}, "lowest_empty_state_shares": {"O": 0.47, "Si": 0.01, "Hf": 0.51, "Lu": 0.01, "Al": 0.0}, "threshold_shift_V": 0.091, "largest_force_left_eV_per_angstrom": 0.115, "dopants": {"Al": {"effective_coordination_number": 4.58, "oxygen_bond_angstrom": 1.834, "share_of_its_oxygens_on_Si": 0.5, "share_of_its_oxygens_on_Hf": 0.75}, "Lu": {"effective_coordination_number": 5.01, "oxygen_bond_angstrom": 2.203, "share_of_its_oxygens_on_Si": 0.7, "share_of_its_oxygens_on_Hf": 0.44}}, "Si_O_Si_bridges": 36, "oxygens_on_one_Si": 24, "O_O_bonds": 0}, "structure_from_the_learned_potentials": {"cell_angstrom": [10.5, 10.5, 29.0], "elements": "O O O Si O Si Si Si Si O O O Si O O Si O O Si O Si O O Si O Si O Si O Si O O O O O Si O O Si O Si O O O O O O Si O O O O O O O Si O Si Si Si Si O Si O O O O O Si O O O O Hf O Hf Hf O O O O O O O O O Hf Hf O O O Hf O Hf O O O O Hf O Hf O O O Hf O Hf Hf O O O O Hf Hf Hf O Hf Hf O Hf O O O Hf Hf Hf O O O Hf O Hf O O O O O O O O Hf O O O O Lu O Lu Al O O O Al O Lu O O O O Lu O Lu Lu O", "tags": "10100111100101111100001100001000111111010101001000010001111010110101010022122122122221112121112222212211211121221221111211112212122111212111122211111111111111111111", "positions_angstrom": [[7.867, 3.115, 12.058], [8.64, 5.703, 7.58], [2.307, 9.842, 9.143], [5.654, 4.928, 6.77], [6.681, 10.021, 8.879], [6.324, 1.077, 9.074], [7.595, 7.308, 15.1], [4.214, 4.158, 14.543], [1.498, 4.728, 9.306], [6.353, 4.644, 8.216], [8.553, 8.902, 7.462], [7.618, 1.837, 9.698], [1.719, 0.686, 8.561], [5.566, 9.304, 11.571], [7.708, 5.58, 12.372], [8.198, 1.752, 11.218], [2.511, 7.763, 10.637], [9.794, 1.641, 11.234], [2.967, 1.622, 5.992], [2.766, 3.223, 5.681], [8.082, 9.222, 8.959], [2.188, 3.916, 8.05], [7.281, 7.91, 9.84], [0.639, 2.478, 10.902], [8.873, 7.211, 5.433], [7.969, 4.474, 8.427], [9.904, 9.843, 5.421], [2.728, 4.519, 6.634], [2.048, 10.325, 17.672], [0.227, 0.651, 5.962], [0.451, 7.987, 6.802], [4.494, 1.259, 5.498], [4.601, 1.22, 12.593], [9.166, 9.468, 10.091], [8.202, 4.638, 9.982], [3.039, 8.421, 9.313], [1.598, 1.624, 9.894], [5.401, 6.79, 11.252], [8.563, 2.838, 6.039], [2.304, 6.843, 13.366], [8.208, 5.837, 6.009], [5.191, 1.162, 10.265], [2.876, 1.287, 7.586], [1.127, 1.332, 15.682], [8.455, 3.114, 7.653], [5.592, 3.574, 5.905], [4.106, 5.11, 15.87], [9.53, 8.482, 6.248], [0.432, 0.506, 7.577], [6.58, 5.996, 5.962], [1.726, 0.815, 5.3], [2.73, 4.745, 10.408], [4.114, 5.325, 6.896], [0.811, 6.047, 8.588], [7.326, 1.817, 5.624], [2.041, 0.0, 16.065], [0.165, 8.77, 12.964], [0.783, 7.202, 13.132], [5.734, 8.085, 10.427], [1.43, 6.865, 7.336], [5.672, 0.381, 11.665], [1.761, 5.754, 6.185], [7.228, 4.523, 11.289], [0.347, 3.83, 10.039], [8.563, 4.352, 5.353], [10.159, 1.98, 17.915], [5.712, 1.647, 7.737], [4.669, 8.494, 9.279], [5.797, 2.002, 6.166], [7.263, 0.639, 11.942], [2.737, 7.598, 7.967], [9.898, 2.016, 5.658], [8.194, 3.09, 21.887], [9.668, 10.089, 23.272], [4.108, 4.583, 13.008], [9.67, 3.089, 23.272], [1.831, 8.339, 22.168], [1.759, 8.425, 20.061], [0.464, 4.837, 23.639], [2.944, 6.589, 21.884], [3.162, 2.89, 14.596], [5.665, 6.591, 21.69], [8.523, 1.34, 23.7], [3.272, 4.839, 23.698], [8.192, 6.592, 21.888], [1.401, 9.246, 15.369], [4.705, 3.054, 19.549], [7.419, 10.161, 15.981], [0.463, 8.34, 23.642], [8.471, 4.324, 16.41], [5.664, 10.089, 21.691], [2.68, 10.163, 19.455], [9.532, 7.334, 19.238], [0.803, 6.744, 19.506], [0.418, 3.088, 21.684], [5.712, 1.338, 23.647], [2.946, 3.089, 21.883], [8.524, 8.341, 23.7], [4.418, 3.088, 23.274], [7.056, 9.834, 17.959], [7.081, 1.34, 22.176], [3.271, 1.34, 23.697], [6.226, 6.345, 18.193], [6.193, 3.28, 18.209], [7.083, 4.84, 22.174], [6.602, 8.295, 15.921], [2.642, 5.006, 17.341], [5.935, 10.124, 19.585], [0.415, 10.088, 21.685], [3.213, 6.491, 18.525], [0.416, 6.59, 21.685], [8.524, 4.842, 23.699], [4.903, 6.82, 19.601], [7.079, 8.34, 22.177], [1.833, 4.837, 22.168], [1.67, 1.375, 20.082], [10.13, 5.53, 15.982], [0.917, 3.018, 14.329], [0.803, 5.978, 17.598], [4.415, 10.088, 23.275], [6.711, 8.264, 20.078], [6.96, 5.848, 14.844], [1.412, 4.807, 20.003], [8.093, 2.45, 18.49], [1.832, 1.339, 22.168], [9.668, 6.59, 23.271], [4.315, 8.891, 19.338], [5.713, 4.838, 23.644], [10.46, 6.503, 11.944], [4.416, 6.588, 23.274], [5.667, 3.088, 21.69], [4.694, 1.415, 14.589], [5.747, 3.992, 10.947], [4.749, 4.9, 20.086], [3.27, 8.339, 23.696], [9.22, 3.696, 19.506], [0.463, 1.34, 23.639], [3.07, 3.378, 18.374], [8.29, 8.171, 13.921], [7.138, 1.351, 19.95], [0.587, 3.014, 19.505], [2.943, 10.089, 21.884], [8.192, 10.09, 21.887], [5.711, 8.339, 23.649], [0.134, 7.06, 14.716], [7.822, 7.771, 18.236], [3.587, 0.244, 15.628], [6.371, 4.859, 16.678], [10.322, 8.874, 14.717], [5.646, 3.334, 14.876], [6.385, 0.518, 14.613], [9.583, 2.248, 14.633], [9.825, 1.359, 16.194], [4.356, 0.975, 19.533], [3.939, 3.154, 11.327], [1.295, 4.203, 15.969], [9.405, 10.081, 15.693], [8.708, 7.057, 16.348], [10.146, 4.616, 14.114], [8.14, 4.017, 14.063], [8.024, 1.485, 16.716], [3.447, 6.33, 11.748], [8.905, 7.849, 11.742], [1.476, 2.744, 12.282]]}, "structure_after_r2SCAN": {"cell_angstrom": [10.5, 10.5, 29.0], "elements": "O O O Si O Si Si Si Si O O O Si O O Si O O Si O Si O O Si O Si O Si O Si O O O O O Si O O Si O Si O O O O O O Si O O O O O O O Si O Si Si Si Si O Si O O O O O Si O O O O Hf O Hf Hf O O O O O O O O O Hf Hf O O O Hf O Hf O O O O Hf O Hf O O O Hf O Hf Hf O O O O Hf Hf Hf O Hf Hf O Hf O O O Hf Hf Hf O O O Hf O Hf O O O O O O O O Hf O O O O Lu O Lu Al O O O Al O Lu O O O O Lu O Lu Lu O", "tags": "10100111100101111100001100001000111111010101001000010001111010110101010022122122122221112121112222212211211121221221111211112212122111212111122211111111111111111111", "positions_angstrom": [[7.821, 3.142, 12.048], [8.64, 5.703, 7.58], [2.277, 9.844, 9.154], [5.654, 4.928, 6.77], [6.681, 10.021, 8.879], [6.3, 1.066, 9.073], [7.46, 7.325, 15.076], [4.059, 4.154, 14.504], [1.469, 4.716, 9.292], [6.353, 4.644, 8.216], [8.553, 8.902, 7.462], [7.57, 1.855, 9.7], [1.719, 0.686, 8.561], [5.562, 9.289, 11.581], [7.608, 5.616, 12.336], [8.139, 1.768, 11.216], [2.463, 7.757, 10.623], [9.73, 1.633, 11.196], [2.967, 1.622, 5.992], [2.766, 3.223, 5.681], [8.082, 9.222, 8.959], [2.188, 3.916, 8.05], [7.238, 7.906, 9.821], [0.575, 2.48, 10.877], [8.873, 7.211, 5.433], [7.969, 4.474, 8.427], [9.904, 9.843, 5.421], [2.728, 4.519, 6.634], [1.821, 10.431, 17.642], [0.227, 0.651, 5.962], [0.451, 7.987, 6.802], [4.494, 1.259, 5.498], [4.488, 1.188, 12.558], [9.153, 9.427, 10.106], [8.186, 4.644, 9.983], [3.012, 8.427, 9.312], [1.583, 1.636, 9.898], [5.311, 6.775, 11.188], [8.563, 2.838, 6.039], [2.217, 6.811, 13.432], [8.208, 5.837, 6.009], [5.146, 1.131, 10.245], [2.876, 1.287, 7.586], [0.948, 1.344, 15.6], [8.455, 3.114, 7.653], [5.592, 3.574, 5.905], [3.943, 5.152, 15.802], [9.53, 8.482, 6.248], [0.432, 0.506, 7.577], [6.58, 5.996, 5.962], [1.726, 0.815, 5.3], [2.675, 4.745, 10.408], [4.114, 5.325, 6.896], [0.811, 6.047, 8.588], [7.326, 1.817, 5.624], [1.859, 0.023, 16.032], [0.071, 8.704, 12.99], [0.69, 7.154, 13.207], [5.693, 8.086, 10.409], [1.43, 6.865, 7.336], [5.606, 0.372, 11.662], [1.761, 5.754, 6.185], [7.174, 4.54, 11.258], [0.296, 3.818, 9.987], [8.563, 4.352, 5.353], [9.993, 2.179, 17.809], [5.712, 1.647, 7.737], [4.634, 8.559, 9.283], [5.797, 2.002, 6.166], [7.186, 0.684, 11.957], [2.737, 7.598, 7.967], [9.898, 2.016, 5.658], [7.954, 3.26, 21.84], [9.428, 10.259, 23.224], [4.013, 4.54, 12.956], [9.429, 3.259, 23.225], [1.59, 8.509, 22.121], [1.534, 8.575, 20.019], [0.224, 5.007, 23.592], [2.703, 6.759, 21.837], [2.995, 2.905, 14.585], [5.424, 6.761, 21.643], [8.282, 1.51, 23.653], [3.031, 5.009, 23.651], [7.952, 6.762, 21.841], [1.228, 9.237, 15.388], [4.54, 3.186, 19.515], [7.248, 10.208, 15.924], [0.223, 8.51, 23.595], [8.174, 4.275, 16.591], [5.423, 10.259, 21.644], [2.451, 10.316, 19.429], [9.369, 7.493, 19.138], [0.621, 6.877, 19.464], [0.177, 3.258, 21.637], [5.472, 1.509, 23.6], [2.706, 3.259, 21.836], [8.283, 8.511, 23.653], [4.177, 3.258, 23.227], [6.75, 9.915, 17.867], [6.841, 1.51, 22.128], [3.03, 1.51, 23.65], [5.991, 6.495, 18.196], [5.929, 3.457, 18.112], [6.842, 5.01, 22.127], [6.447, 8.313, 15.859], [2.449, 5.106, 17.278], [5.719, 10.314, 19.527], [0.174, 10.258, 21.638], [2.959, 6.636, 18.452], [0.175, 6.76, 21.638], [8.284, 5.012, 23.652], [4.636, 6.981, 19.563], [6.839, 8.511, 22.13], [1.593, 5.008, 22.121], [1.427, 1.528, 20.037], [9.904, 5.51, 16.012], [0.721, 3.049, 14.307], [0.56, 5.893, 17.634], [4.174, 10.259, 23.228], [6.517, 8.45, 20.042], [6.842, 5.859, 14.8], [1.213, 4.959, 20.019], [7.919, 2.744, 18.276], [1.591, 1.51, 22.121], [9.428, 6.76, 23.224], [4.088, 9.044, 19.338], [5.472, 5.008, 23.597], [10.404, 6.418, 12.012], [4.175, 6.758, 23.227], [5.427, 3.258, 21.643], [4.498, 1.419, 14.551], [5.712, 3.968, 10.911], [4.471, 5.051, 20.03], [3.03, 8.509, 23.649], [9.025, 3.837, 19.473], [0.223, 1.51, 23.592], [2.853, 3.525, 18.353], [8.223, 8.18, 13.935], [6.844, 1.579, 19.838], [0.394, 3.183, 19.449], [2.702, 10.26, 21.837], [7.952, 10.26, 21.84], [5.471, 8.509, 23.602], [0.018, 7.032, 14.788], [7.598, 7.913, 18.216], [3.41, 0.248, 15.601], [6.091, 5.047, 16.664], [10.15, 8.854, 14.724], [5.488, 3.343, 14.842], [6.218, 0.59, 14.577], [9.377, 2.259, 14.628], [9.658, 1.37, 16.174], [4.105, 1.132, 19.473], [3.894, 3.132, 11.25], [1.145, 4.271, 15.887], [9.245, 10.079, 15.697], [8.501, 7.028, 16.362], [9.864, 4.615, 14.178], [7.881, 3.944, 14.093], [7.871, 1.472, 16.707], [3.362, 6.335, 11.772], [8.836, 7.754, 11.737], [1.332, 2.778, 12.292]]}, "run_times": ["melt and quench of 2 cells with the learned potential PET-MAD, 64 runs (164 atoms): 2,341 to 5,345 s each on 4 vCPUs (AMD EPYC, Intel Xeon).", "r²SCAN relaxation, 128 runs (164 atoms): 129 to 1,800 s each on 16 vCPUs (AMD EPYC, Intel Xeon).", "HSE06 single point, 4 runs (164 atoms): 453 to 1,175 s each on 16 vCPUs (AMD EPYC, Intel Xeon)."]}